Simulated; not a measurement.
{"property": "capture of carriers at a defect's level", "host": "Hf₀.₅Zr₀.₅O₂ in hafnia's polar orthorhombic form, with Hf and Zr in alternate (001) planes", "formula": "HfZrO4", "space_group": "Pc", "defect": "C on a site of O next to Sc on a site of Hf", "symbol": "C_O–Sc_Hf", "level": "(+2/+1)", "lies_on": "site 1 of O's 4 kinds (1 Hf and 2 Zr at a mean 2.11 Å in the crystal)", "method": "Every value is calculated by DFT, and not measured, in our plane-wave PAW DFT code. Each is under its method's name: the screened hybrid HSE06; DD-r²SCAN, which is r²SCAN with a share of 1/ε∞ = 0.205 of unscreened exact exchange; the middle-range hybrid HISS; or plain r²SCAN, whose gap is too narrow. The cell has 144 sites, on r²SCAN's lattice, with one mean-value k-point and smooth cutoffs centred on 510 eV (HSE06 and HISS) and 540 eV (DD-r²SCAN and r²SCAN). Each charge's start came from a search of many sites, shapes and spins in r²SCAN and HSE06, on an earlier build. HSE06 relaxed those starts. To find two states that a downhill path joins, one charge's structure is then given the other charge and relaxed. Each method relaxed both states at those spins, and followed each along the line through the minima, with closed shells kept unpolarised. Lower electronic states were searched for at both minima's structures, and not at the other points. The points take a looser SCF tolerance than the default, which moved a test's energy by under 0.2 meV. Where the carrier leaves its orbital on the defect, the difference of the two curves is extended as a straight line. Levels have Kumagai and Oba's correction (Phys. Rev. B 89, 195205), and count from that method's own band edges. The ions beyond the cell are added, as a second vibration that a point charge displaces, to the relaxation energies, Huang–Rhys factors, light, barriers and cross-sections. Cross-sections follow Alkauskas, Yan and Van de Walle (Phys. Rev. B 90, 075202), on each method's anharmonic curves. All take HSE06's electron–phonon coupling with the bands within 26 meV of the edge, uncorrected for the cell's charge, and a point charge's Sommerfeld factor at HSE06's harmonic mean mass. That analysis is by our own code. There is no spin–orbit coupling, dispersion term, vibrational entropy or narrowing of the gap by vibrations.", "lab_check": {"result": "This kind missed most of the marks that were set before it was compared with measurements. Only its levels passed. The figures are HSE06's, mostly for Si, Ge and GaN, and no gate oxide or silicon nitride was checked.", "levels": "Passed in HSE06 and DD-r²SCAN, and missed in the other two. 55 of 57 were found, and missed by 0.13 eV on average (10% of the gap), and by up to 0.67. DD-r²SCAN's missed by 0.13, HISS's by 0.18 and r²SCAN's by 0.28. Differences within a host missed by 0.14 eV, which is 90% of their mean size, though those over 0.2 eV had the right sign in 93% of pairs. The only three in oxides (Ga₂O₃ and ZnO) were all about 0.4 eV too shallow (34 to 71% of their depth). HSE06's gaps of GaN and AlN are 8% too narrow, and the other hybrids' 5 to 16% too wide. Oxides' gaps may be further off.", "relaxation_energies": "Missed. 20 were too large by 0.17 eV on average (53% of the measured mean), as an offset and not a factor, and the other hybrids' were larger still. In GaN about 0.07 eV of that comes from how the measured ones are defined. Changes within a host were good to 28%, and those over 0.1 eV had the right sign in 96% of pairs. Ten phonon energies were 37% too low, largely as they leave out the ions beyond the cell.", "light": "Missed. All 16 energies were too low, by 0.45 eV on average (17%; DD-r²SCAN's missed by 12% and HISS's by 11%) and by up to 1.3 in ZnO, though changes over 0.2 eV within a host all had the right sign. Ten widths in GaN were within 11% on average, but their order was unreliable.", "cross_sections": "Missed badly. 30 of 44 got a value. The 16 that release under three times their relaxation energy were off by a median factor of 10, and by up to 10⁵. The other 14 were off by a median factor of about 6,000, and by up to 10¹⁰ or more, nearly all too low, as were all 7 at attractive centres.", "barriers": "Missed. The cross-sections' own had a value for only 11, which missed by 0.02 eV on average, or as much as their size. Of the 16 classical barriers on the curves, 8 were under 0.1 eV, and the rest were 0.12 to 2.3 eV. So a high barrier or a small cross-section here doesn't show that the real capture is slow."}, "known_error": "A random sample, of 69 levels of 25 defects, was repeated in HSE06 in a cell about twice as large, at one k-point. In gaps over 2 eV the levels moved by 0.3% of the gap on average, the relaxation energies by 1.5% of their mean and the barriers by 5% of theirs. In narrower gaps those were 1.3%, 7% and 27%, the last mostly in a few cases. Cross-sections typically moved under twofold, but at worst by over 10⁵ (in Ge). By the later, fuller set of those repeats, about one in nine distances between the minima, and one in seven Huang–Rhys factors, moved by 10% or more. Searching 26 crossings in all coordinates changed their barriers by about 20% of their mean, and lowered 5 by over 0.1 eV. In a small cell, VASP's HSE06 repeated 172 sums of the two relaxation energies to 0.3% of their mean in the wider gaps, and to 0.5% in the narrower. In one more it ended in another electronic state, and was 55% higher. A barrier that rests on an extended curve is rough. Searching 61 defects again, with three times the random moves, found a lower state at 7 of their 183 stable charges (4%).", "definitions": "Q is the mass-weighted distance along the straight line from the higher charge's minimum (x = 0) to the lower's (x = 1). A charge's relaxation energy is its energy at the other's structure above its own minimum. Its phonon energy is from the cell's curvature along Q about that minimum, and its Huang–Rhys factor counts the phonons in its relaxation. A barrier on the curves is the least classical energy at which the two states meet, with the carrier at its band's edge. Tunnelling or a crossing off the line can make a real activation energy far lower, and a repulsive centre's field adds to it. Marcus's is (released − λ)²/4λ, for the mean relaxation energy λ, where the two are within twofold. A capture is inverted if it releases more than the final charge's relaxation energy. Light's energies are vertical ones, between the level and that band's edge. They're given where they lie in the gap and both charges keep the carrier on the defect, and don't show that it glows. A width is at half height, for a Gaussian. It takes one vibration along the line for all those in the cell, and so is narrower than they would give wherever soft and stiff ones both take part. A cross-section is for direct capture by many phonons alone, into one final structure, and is the coefficient over √(3kT/m), with the density-of-states mass. It leaves out capture through excited or hydrogen-like states, other vibrations, Auger capture and light, so a real one can be far larger. The carrier is taken to be in its band, though many oxides trap holes by themselves. A host's atom between the sites, with an empty site beside it, has sometimes just swung aside by about 1 Å, with its bonds whole. A small v is a vacancy.", "notes_with_values_in_HSE06_unless_they_name_another_method": ["In this host HSE06 traps a hole with no defect, about 0.35 eV from its band's edge. So a defect binds one only by as much as its level is deeper than that.", "Some of these results are doubtful; see the notes after them."], "band_gap_eV": {"HSE06": 5.62, "DD-r²SCAN": 6.33, "HISS": 6.49, "r²SCAN": 4.47}, "level_above_valence_band_eV": {"HSE06": 3.31, "DD-r²SCAN": 3.73, "HISS": 3.96, "r²SCAN": 2.51}, "distance_between_the_minima_u½Å": {"HSE06": 2.17, "DD-r²SCAN": 2.14, "HISS": 2.1, "r²SCAN": 2.21}, "longest_move_of_an_atom_Å": {"HSE06": 0.19, "DD-r²SCAN": 0.2, "HISS": 0.18, "r²SCAN": 0.23}, "part_of_each_relaxation_energy_from_ions_beyond_the_cell_eV": 0.29, "states": [{"charge": 2, "net_spin_μB": 1, "structure_in_HSE06": "One C lies between the sites, with 2 O at 1.35 to 1.40 Å, 1 Zr at 2.22 Å, 1 Sc at 2.26 Å and 1 Hf at 2.66 Å. One Sc lies 0.30 Å from a 7-fold site of Hf, with 6 O at 2.04 to 2.16 Å and 1 C at 2.26 Å. Those two atoms are 2.26 Å apart.", "relaxation_energy_eV": {"HSE06": 1.15, "DD-r²SCAN": 1.18, "HISS": 1.22, "r²SCAN": 1.12}, "phonon_energy_meV": {"HSE06": 40, "DD-r²SCAN": 41, "HISS": 43, "r²SCAN": 39}, "Huang_Rhys_factor": {"HSE06": 25.0, "DD-r²SCAN": 25.0, "HISS": 25.0, "r²SCAN": 25.0}}, {"charge": 1, "net_spin_μB": 0, "structure_in_HSE06": "One C lies between the sites, with 2 O at 1.43 to 1.52 Å, 1 Zr at 2.11 Å, 1 Sc at 2.19 Å and 1 Hf at 2.62 Å. One Sc lies on a 7-fold site of Hf, with 6 O at 2.10 to 2.22 Å and 1 C at 2.19 Å. A 3-fold site of O is empty, 1.55 Å from the C and 2.33 Å from the Sc. Those two atoms are 2.19 Å apart.", "relaxation_energy_eV": {"HSE06": 1.07, "DD-r²SCAN": 1.1, "HISS": 1.15, "r²SCAN": 1.02}, "phonon_energy_meV": {"HSE06": 38, "DD-r²SCAN": 38, "HISS": 40, "r²SCAN": 35}, "Huang_Rhys_factor": {"HSE06": 24.0, "DD-r²SCAN": 25.0, "HISS": 25.0, "r²SCAN": 24.0}}], "electron_capture": {"reaction": "C_O–Sc_Hf(+2) + e⁻ → C_O–Sc_Hf(+1)", "centre": "attractive", "energy_released_eV": {"HSE06": 2.31, "DD-r²SCAN": 2.6, "HISS": 2.53, "r²SCAN": 1.95}, "Marcus's_barrier_eV": {"HSE06": 0.32, "DD-r²SCAN": 0.47, "HISS": 0.39, "r²SCAN": 0.18}, "emitted_light_eV": {"HSE06": 1.24, "DD-r²SCAN": 1.5, "HISS": 1.38, "r²SCAN": 0.94}, "its_width_at_0_K_eV": {"HSE06": 0.53, "DD-r²SCAN": 0.54, "HISS": 0.56, "r²SCAN": 0.51}, "absorbed_light_that_frees_the_carrier_eV": {"HSE06": 3.46, "DD-r²SCAN": 3.78, "HISS": 3.75, "r²SCAN": 3.07}, "doubts_on_the_cross_section": "An attractive centre often captures much faster through its hydrogen-like states.", "direct_multiphonon_cross_section_at_300_K_cm²": {"HSE06": 6.7e-18, "DD-r²SCAN": 1.9e-19, "HISS": 1.8e-18, "r²SCAN": 1.5e-16}, "its_range_among_the_hybrids_in_decades": 1.5, "in_HSE06": {"coupling_eV_per_u½Å": 0.014, "coupling_taken_at": "C_O–Sc_Hf(+1)", "Sommerfeld_factor_at_300_K": 18.0, "coefficient_at_300_K_cm³_per_s": 5.8e-11, "cross_section_cm²": {"150 K": 3.5e-18, "450 K": 1.9e-17}, "its_activation_energy_near_300_K_eV": 0.05}}, "hole_capture": {"reaction": "C_O–Sc_Hf(+1) + h⁺ → C_O–Sc_Hf(+2)", "centre": "repulsive", "energy_released_eV": {"HSE06": 3.31, "DD-r²SCAN": 3.73, "HISS": 3.96, "r²SCAN": 2.51}, "Marcus's_barrier_eV": {"HSE06": 1.09, "DD-r²SCAN": 1.46, "HISS": 1.64, "r²SCAN": 0.49}, "emitted_light_eV": {"HSE06": 2.16, "DD-r²SCAN": 2.55, "HISS": 2.75, "r²SCAN": 1.4}, "its_width_at_0_K_eV": {"HSE06": 0.56, "DD-r²SCAN": 0.58, "HISS": 0.59, "r²SCAN": 0.55}, "absorbed_light_that_frees_the_carrier_eV": {"HSE06": 4.38, "DD-r²SCAN": 4.83, "HISS": 5.11, "r²SCAN": 3.53}, "direct_multiphonon_cross_section_at_300_K_cm²": {"HSE06": "under 1e-24", "DD-r²SCAN": "under 1e-24", "HISS": "under 1e-24", "r²SCAN": 3.7e-20}, "in_HSE06": {"coupling_eV_per_u½Å": 0.054, "coupling_taken_at": "C_O–Sc_Hf(+2)", "Sommerfeld_factor_at_300_K": 0.016}}, "agreement_between_methods": {"the_level_lies": {"in the gap's upper half": "HSE06, DD-r²SCAN, HISS and r²SCAN"}, "the_lower_barrier_on_the_curves_is": {"the electron's": "HSE06, DD-r²SCAN, HISS and r²SCAN"}, "the_electron's_capture_is": {"inverted": "HSE06, DD-r²SCAN, HISS and r²SCAN"}, "the_hole's_capture_is": {"inverted": "HSE06, DD-r²SCAN, HISS and r²SCAN"}, "range_of_λ_among_the_hybrids_as_percent_of_its_mean": 6}, "atoms_in_HSE06": {"orbital_that_takes_the_carrier": "By Löwdin's projections at x = 0.5 and one k-point, which can make like atoms differ, it has 43% on C1 (mostly p), 17% on Zr1 (mostly d), 12% on Sc1 (mostly d) and 8% on O1 (mostly p), and 1% on the half of the atoms that is furthest from the defect.", "bonds_and_near_distances_that_change_most_Å_from_+2_to_+1": ["Zr3–O1 2.602 → 2.419", "O2–C1 1.401 → 1.519", "Zr1–C1 2.220 → 2.114", "Zr1–O2 2.348 → 2.272", "O1–C1 1.354 → 1.425", "C1–Sc1 2.261 → 2.192"], "columns": "atom | place at x = 0, in Å from the defect's middle | move to x = 1, in Å | moments at x = 0 and 1, in μB | Bader charges likewise", "nearest_atoms": ["C1 | -0.66 0.78 0.11 | 0.14 0.10 -0.09 | 0.42 0.00 | 0.55 0.01", "O1 | -0.86 0.91 -1.23 | 0.03 -0.01 -0.15 | 0.13 0.00 | -1.30 -1.28", "O2 | -1.90 0.85 0.75 | 0.03 -0.02 -0.03 | 0.08 0.00 | -1.30 -1.25", "O4 | 1.32 -1.96 0.39 | -0.01 -0.01 0.01 | 0.00 0.00 | -1.40 -1.40", "O5 | -1.34 -1.79 0.37 | -0.01 -0.02 0.00 | 0.02 0.00 | -1.37 -1.37", "O6 | -1.53 -1.77 -2.21 | -0.03 -0.02 0.00 | 0.00 0.00 | -1.38 -1.38", "O7 | 1.73 0.25 -1.65 | 0.03 0.01 -0.02 | 0.00 0.00 | -1.37 -1.37", "Zr1 | -0.27 2.17 1.79 | -0.03 -0.03 -0.09 | 0.13 0.00 | 2.61 2.54", "Zr2 | 2.48 -0.83 1.71 | -0.02 0.00 -0.01 | 0.00 0.00 | 2.71 2.70", "O8 | 1.68 0.36 3.26 | 0.02 -0.03 0.04 | 0.00 0.00 | -1.40 -1.40", "O9 | 3.09 0.90 0.88 | -0.01 0.01 0.01 | 0.00 0.00 | -1.37 -1.38", "Hf1 | -2.74 2.05 -0.96 | 0.06 -0.01 0.03 | 0.01 0.00 | 2.77 2.77", "Zr3 | -0.22 2.00 -3.50 | -0.01 -0.03 0.04 | 0.01 0.00 | 2.74 2.74"]}, "curves_in_HSE06": {"columns": "x | Q in u½Å | the cell's energy in eV above its own minimum, of C_O–Sc_Hf(+2) | of C_O–Sc_Hf(+1). Brackets mark a point that the curve leaves out, as one charge's electrons are changing their state there or before it, and a dash one that wasn't obtained.", "points": ["-1.70 | -3.70 | 2.580 | (4.776)", "-1.25 | -2.70 | 1.396 | (3.596)", "-0.82 | -1.77 | 0.601 | 2.497", "-0.40 | -0.86 | 0.142 | 1.522", "0.00 | 0.00 | 0.000 | 0.789", "0.25 | 0.54 | 0.055 | 0.445", "0.50 | 1.08 | 0.219 | 0.198", "0.75 | 1.63 | 0.489 | 0.050", "1.00 | 2.17 | 0.862 | 0.000", "1.42 | 3.08 | 1.708 | 0.140", "1.87 | 4.06 | 2.899 | 0.598", "2.33 | 5.06 | 4.391 | 1.397", "2.83 | 6.13 | (6.034) | 2.597"]}, "host_crystal": {"primitive_cell_Å": ["0.0000 5.0511 0.0000", "-0.0077 0.0000 5.0781", "5.2654 0.0000 -0.0080"], "supercell_matrix": [[-2, 1, -1], [1, -2, -1], [-1, -2, 1]], "nearest_image_Å": 12.5, "means_over_directions_in_r²SCAN": {"optical_permittivity": 4.88, "static_permittivity": 23.6, "mean_longitudinal_optical_phonon_meV": 83}, "masses_of_one_band_and_valley_in_HSE06": {"electron": {"density_of_states": 1.8, "harmonic_mean": 1.8}, "hole": {"density_of_states": 2.5, "harmonic_mean": 1.7}}}, "notes_on_the_results": {"notes_with_values_in_HSE06_unless_they_name_another_method": ["In C_O–Sc_Hf(+2), C has left its site.", "This C_O–Sc_Hf(+1) lies 0.10 eV above the lowest that was found at that charge, which lies on site 2 of O's 4 kinds (2 Hf and 1 Zr at a mean 2.11 Å in the crystal). The level between the two charges' lowest states, which needs a change of site, is at 3.21 eV from the valence band's edge.", "In C_O–Sc_Hf(+1), C has left its site."]}, "run_times": ["HSE06 relaxation and search for lower electronic states in our DFT code, 4 runs (144 atoms): 29 to 48 s each on one H100.", "HSE06 in our DFT code: both charges' relaxations, the points of both curves, and the searches for lower electronic states (144 atoms): 268 s on one H100.", "HSE06 relaxation of the perfect supercell, and band edges in the primitive cell, in our DFT code (144 atoms): 24 s on one H200.", "HSE06 electron–phonon couplings with the band edges in our DFT code (144 atoms): 173 s on one H100.", "DD-r²SCAN in our DFT code: both charges' relaxations, the points of both curves, and the searches for lower electronic states (144 atoms): 274 s on one H100.", "DD-r²SCAN relaxation of the perfect supercell, and band edges in the primitive cell, in our DFT code (144 atoms): 24 s on one H200.", "HISS in our DFT code: both charges' relaxations, the points of both curves, and the searches for lower electronic states (144 atoms): 286 s on one H100.", "HISS relaxation of the perfect supercell, and band edges in the primitive cell, in our DFT code (144 atoms): 34 s on one H200.", "r²SCAN in our DFT code: both charges' relaxations, the points of both curves, and the searches for lower electronic states (144 atoms): 1,379 s on 32 vCPUs (AMD EPYC 9755).", "r²SCAN relaxation of the perfect supercell, and band edges in the primitive cell, in our DFT code (144 atoms): 17 s on 32 vCPUs (AMD EPYC)."]}